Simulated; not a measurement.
{"formula": "Ga2RuBr8", "space_group": "C2/m", "property": "refractive index and optical absorption", "method": {"name": "r²SCAN+rVV10 by independent particles, moved to HSE06's gap, without excitons, local fields, phonons or spin–orbit coupling", "program": "dft", "known_error": "In our tests on 54 crystals with direct gaps over 1.2 eV, it missed the refractive index measured below the gap by 3% on average, while Abbe numbers were about a quarter too high, and absorption near the edge was often only half the measured."}, "notes": ["Local fields would lower the index and the absorption most for light polarised perpendicular to its chains.", "If this gap lies between the filled and the empty d levels of Ru, excitations within that shell can absorb light far below it.", "The onsets share the error of HSE06's gap. In our tests on 13 compounds of Ru, Rh or Os without moments, to which it gave under 2.3 eV, HSE06's gap was always wider than the measured one, by 0.35 eV on average.", "The remaining notes are on the crystal's structure and ground state.", "The gap of a halide in r²SCAN+rVV10 is typically 25 to 35% too narrow, by our tests."], "caution": "The crystal's structure or ground state is in some doubt; see the notes after the results.", "values": {"refractive_index_at_long_wavelengths": 2.03, "electronic_permittivity": 4.12, "refractive_index_at_589_nm": 2.11, "refractive_index_at_589_nm_by_polarisation": {"along b": 1.97, "at 26° from a": 2.13, "at 22° from c": 2.22}, "birefringence_at_long_wavelengths": 0.202, "birefringence_at_589_nm": 0.251, "abbe_number": 17, "onset_of_direct_absorption_at_1_per_μm_eV": 3.02, "onset_above_band_gap_eV": 0.25, "onset_of_direct_absorption_at_10_per_μm_eV": 4.13, "direct_absorption_at_589_nm_per_μm": 0, "efficiency_of_an_ideal_solar_cell_0.5_μm_thick_by_direct_absorption_percent": 3.7}, "structure": {"cell": {"a": 13.207, "b": 7.753, "c": 6.257, "beta": 93.37}, "sites": [["Ga", "4i", 0.1692, 0, 0.6017], ["Ru", "2a", 0, 0, 0], ["Br", "4i", 0.1664, 0, 0.2223], ["Br", "4i", 0.3386, 0, 0.7061], ["Br", "8j", 0.0766, 0.2246, 0.7635]], "relaxed_in": "r²SCAN+rVV10", "starting_structure": "a calculated one from the Alexandria database"}, "ground_state": {"method": "r²SCAN+rVV10", "program": "dft", "energy_above_hull_meV_per_atom": 26, "magnetic_order": "none"}, "notes_on_the_results": {"notes": ["Every transition is moved up by 1.10 eV, which makes the least direct gap 2.83 eV, as in HSE06. The band gap in HSE06 is 2.76 eV, and without phonons nothing is absorbed between the two.", "The transition across r²SCAN+rVV10's least direct gap, at Γ, is forbidden or nearly so: its Kane energy 2|p|²/m is under 0.01 eV. The first transition at that point whose mean Kane energy is 1 eV or more lies 1.70 eV higher.", "Some polarisation reaches 1 per μm at 2.97 eV, and at 3.27 eV all of them do, a spread of 0.29 eV. The first polarisation lies at 43° from c and the last along b, 90° apart. In between, the strongest absorption falls back to 0.97 per μm, at 3.13 eV.", "Up to 10 eV, the mean ε₂, smoothed by 0.1 eV, has peaks of 3.5 at 5.1 eV and 4.0 at 6.3 eV.", "Sunlight (AM1.5G) offers 3.4 mA/cm² above the band gap of 2.76 eV, of which a film 500 nm thick on a mirror, with no reflection at its front, absorbs 1.6 by direct transitions. With only the radiative loss of a perfect absorber with that gap, a film's efficiency would be 3.7%.", "The remaining notes are on the crystal's structure and ground state.", "The crystal's relaxation moved far from the starting structure."]}, "run_times": {"this_property": ["HSE06 single point with band energies (11 atoms, 36 k-points, bands at 5 k-points): 12 s on 16 vCPUs (AMD EPYC).", "r²SCAN+rVV10 single point with independent-particle optics (11 atoms, 50 k-points, 111 bands, k·p interpolation between the k-points): 60 s on 4 vCPUs (Intel Xeon).", "r²SCAN+rVV10 single point with independent-particle optics (11 atoms, 50 k-points, 1 k-point for the optics, 26 empty bands): 41 s on 4 vCPUs (Intel Xeon).", "Together these used 9.9 vCPU-minutes."]}}